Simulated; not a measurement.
{"formula": "MnIn3Br5", "space_group": "I4/mcm", "property": "orbital make-up of the electronic states", "method": {"name": "r²SCAN+U+rVV10 (U = 1.7 eV on Mn), with Löwdin's projections of the states", "program": "our DFT code", "known_error": "In our tests on eleven compounds of Cr to Ni, VASP's U, which acts on other orbitals than our DFT code's, gave the d states 1 to 9 points more of the valence edge, in one made the lowest empty state another band's, and moved the d states' centre up by up to 0.4 eV and the anion's p down by up to 0.6 in the five where those were compared, while another choice of orbitals often changes a share by 10 to 60% of itself."}, "notes": ["Our DFT code projects the states on free atoms' orbitals, made orthogonal by Löwdin's method, and our own script averages over energy, so counts and shares are approximate.", "A shell's centre is the mean energy of the middle 80% of its filled states, over all its element's atoms, and its marks are the means around their 10% and 90% points. Its count includes its share of the bonds, so a formally empty shell has one too.", "Energies are from the valence-band top, and states are counted down to −12 eV, or −17 for In 5s, In 5p and Br 4p. A shell may have gaps between its marks, so its centre is a mean and needn't be a level. Weight in a distant band can pull a mark far out, and the centre too.", "The U lowers the filled states of the shell that it acts on and raises the empty ones, so these figures depend on its size.", "The shares of the highest filled and the lowest empty state are means over any states that are degenerate with them. Those within 0.3 eV can differ, since a flatter band nearby can outweigh that state.", "The rest of the states lies in shells that aren't named, such as most elements' outer s, or in no orbital, as between the atoms. Most metals' empty p shells aren't projected on, so their neighbours' counts and shares take in part of that weight.", "These states are calculated without spin–orbit coupling, which would split Br 4p and In 5p.", "The remaining notes are on the crystal's structure and ground state.", "In our tests on five chlorides and bromides, the gap in r²SCAN with a U was up to 1.5 eV too narrow.", "r²SCAN+U+rVV10 can choose the wrong magnetic order, or give one to a crystal that really has none."], "values": {"filled_shells": {"Mn 3d": {"electrons_per_atom": 5.2, "centre_eV": -4.37, "lower_mark_eV": -5.3, "upper_mark_eV": -2.2}, "In 5s": {"electrons_per_atom": 1.9, "centre_eV": -2.91, "lower_mark_eV": -5.4, "upper_mark_eV": -0.6}, "In 5p": {"electrons_per_atom": 0.9, "centre_eV": null, "lower_mark_eV": null, "upper_mark_eV": -1.7}, "Br 4p": {"electrons_per_atom": 5.4, "centre_eV": -2.95, "lower_mark_eV": -4.9, "upper_mark_eV": -1.4}}, "shares_within_0.3_eV_of_the_valence_band_top_percent": {"In 5s": 51, "Br 4p": 44, "In 5p": 3, "Mn 3d": 1, "the rest": 2}, "shares_within_0.3_eV_of_the_conduction_band_bottom_percent": {"In 5p": 63, "Mn 3d": 11, "Br 4p": 8, "In 5s": 6, "the rest": 13}, "shares_of_the_highest_filled_state_percent": {"In 5s": 54, "Br 4p": 43, "Mn 3d": 1, "the rest": 1}, "shares_of_the_lowest_empty_state_percent": {"In 5p": 64, "Br 4p": 10, "Mn 3d": 7, "In 5s": 4, "the rest": 15}}, "structure": {"cell": {"a": 8.257, "c": 16.106}, "sites": [["Mn", "4b", 0, 0.5, 0.25], ["In", "4a", 0, 0, 0.25], ["In", "8h", 0.1458, 0.6458, 0], ["Br", "4c", 0, 0, 0], ["Br", "16l", 0.1672, 0.6672, 0.3483]], "relaxed_in": "r²SCAN+U+rVV10 (U = 1.7 eV on Mn)", "starting_structure": "a calculated one from the Alexandria database"}, "ground_state": {"method": "r²SCAN+U+rVV10", "program": "our DFT code", "energy_above_hull_meV_per_atom": 41, "magnetic_order": "antiferromagnetic"}, "notes_on_the_results": {"notes": ["Part of In 5p lies far down, among the s bands, which pull its lower mark down to −15.2 eV, and can pull its centre too, which comes out at −4.96 eV, so neither is given as a value."]}, "run_times": {"this_property": ["Our DFT code, r²SCAN+U+rVV10 single point with density of states (18 atoms, 4×4×4 k-mesh, 8×8×8 k-mesh for the density of states, spin-polarised): 2.9 min on 16 vCPUs (Intel Xeon)."]}}